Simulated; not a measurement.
{"formula": "W2SeS3", "space_group": "P-6m2", "property": "point defect", "of": {"defect": "Se vacancy"}, "method": {"name": "DD-RSH-CAM supercell at one k-point, with the atoms held where r²SCAN+rVV10 left them after a search in PBEsol, and corrected for its size", "program": "VASP 6.6.1, with our DFT code for the band gap and the permittivities, and pydefect 0.10.1 for the correction", "known_error": "Seven anion vacancies' levels were 0.2 eV from measured ones on average."}, "notes": ["The remaining notes are on the crystal's structure and ground state.", "With spin–orbit coupling a gap in r²SCAN+rVV10 is usually too narrow, so it needn't be nearer the real one than the gap without."], "caution": "Some of these results are doubtful; see the notes after them.", "values": {"host_band_gap_eV": 1.5, "stable_charges": [0], "transition_levels": []}, "structure": {"cell": {"a": 3.2, "c": 25.322}, "sites": [["W", "1a", 0, 0, 0], ["W", "1b", 0, 0, 0.5], ["W", "2h", "1/3", "2/3", 0.2457], ["Se", "2h", "1/3", "2/3", 0.4328], ["S", "2g", 0, 0, 0.1844], ["S", "2g", 0, 0, 0.307], ["S", "2h", "1/3", "2/3", 0.0613]], "relaxed_in": "r²SCAN+rVV10", "starting_structure": "a calculated one from the Alexandria database"}, "ground_state": {"method": "r²SCAN+rVV10", "program": "our DFT code", "energy_above_hull_meV_per_atom": 10, "magnetic_order": "none"}, "notes_on_the_results": {"notes": ["Charges from +2 to −2 were calculated, in a supercell of 108 atoms whose images lie 9.6 Å apart. There, at one mean-value k-point, away from Γ, VASP relaxed nine defect structures with PBEsol, and then, with r²SCAN+rVV10, the best at each charge that the defect held. A relaxation stops, often at its first step in the second functional, once it is predicted to gain under 4 meV more in the first or 8 meV in the second, and that gain is counted. One that runs out of steps may have up to 50 meV left. The size correction (after Kumagai and Oba) uses a static permittivity taken as 5.7 to 13.7 by axis. In our DFT code's perturbation theory with r²SCAN a polar vibration is too near zero in frequency to fix the permittivity, and that vibration is taken as real and very soft.", "VASP then ran DD-RSH-CAM on two of the defect's structures and on the perfect cell, with the atoms held. Those are the states that were stable in r²SCAN or might become so, and the hybrid hasn't tested any other charge. The valence-band top is the perfect cell's highest level, moved by r²SCAN's step from its k-point to the true top, and the gap of 1.5 eV is DD-RSH-CAM's by our DFT code. These values leave out spin–orbit coupling, which narrows the ground state's gap by 0.18 eV. DD-RSH-CAM's share of exact exchange falls from 100% at short range to 9% at long range, which is the inverse of the crystal's electronic permittivity, and is half way between at 0.4 Å. Where a band edge is made of d levels whose shell isn't full, DD-RSH-CAM's gap can be far too wide: by 1 to 3 eV in the monoxides from MnO to NiO (Liu et al., 2020, J. Phys.: Condens. Matter 32, 015502). In our tests it is 0.7 eV too wide in TiO₂, whose shell is empty, and in LiCoO₂, whose cobalt has no moment, it is 6.5 eV where HSE06 gives 4.2.", "The defect is neutral at every Fermi level, with no level found in the gap. No positive state was found to be stable in the gap. No negative state was found to be stable in the gap (though the crossing (0/−1) lies only 0.26 eV inside the conduction band).", "Counting from the valence-band top, the study from r²SCAN+rVV10's energies, in HSE06's gap of 1.4 eV, has no level in the gap.", "At a charge of 0, its 3 nearest W (at first 2.51 Å away) move about 0.05 Å inwards.", "The remaining notes are on the crystal's structure and ground state.", "The crystal's relaxation began in space group P3m1 with 12 atoms in the primitive cell, and ended within 0.03 Å of the higher symmetry of space group P-6m2.", "At its size, the gap in r²SCAN+rVV10 is typically 20 to 40% too narrow, by our tests, and can be under half the real one."]}, "run_times": {"this_property": ["Our DFT code, r²SCAN DFPT permittivity and Born charges with their ground state (12 atoms, 200 k-points, further k-points of its own for the field's response): 34 s on 16 vCPUs (AMD EPYC).", "Our DFT code, RPA@r²SCAN dielectric matrix at one q-point with its ground state (12 atoms, 9 k-points, 937 empty bands, 150 eV screening cutoff): 34 s on 16 vCPUs (AMD EPYC).", "Our DFT code, DD-RSH-CAM single point (12 atoms, 162 k-points): 1.9 min on 16 vCPUs (AMD EPYC).", "Our DFT code, DD-RSH-CAM's screened stand-in single point with band energies (12 atoms, 162 k-points, bands at 1 k-point): 2.5 min on 16 vCPUs (AMD EPYC).", "Our DFT code, r²SCAN single point, 2 runs (12 atoms): 8 s (49 k-points) and 22 s (288 k-points) on 4 vCPUs (AMD EPYC).", "Our DFT code, r²SCAN single point with band energies, 3 runs (12 atoms): from 9 s (49 k-points, bands at 6 k-points) to 18 s (49 k-points, bands at 53 k-points) on 4 vCPUs (AMD EPYC), summing to 43 s.", "Our DFT code, HSE06 single point with band energies (12 atoms, 162 k-points, bands at 1 k-point): 2.2 min on 16 vCPUs (AMD EPYC).", "Our DFT code, r²SCAN DFPT Γ-point phonons, permittivity and Born charges with their ground state (12 atoms, 200 k-points, further k-points of its own for the field's response): 80 s on 16 vCPUs (AMD EPYC).", "pydefect, finite-size charge corrections, 10 runs: 2 to 4 s each on 4 vCPUs, summing to 33 s.", "Its runs, timed or not, include those on the perfect crystal, and the semilocal search for the defect's structures."]}}